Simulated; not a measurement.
{"formula": "Sr4AuBi2", "space_group": "R-3m", "property": "plasma frequency and Fermi velocity", "method": {"name": "r²SCAN+rVV10", "program": "The DFT code and BoltzTraP2 26.3.1", "known_error": "In our tests on 28 metals, its plasma frequencies missed the measured ones by 13% in the median and were mostly too high, most of all in the magnets Fe and FeSn, at 1.7 and 2.6 times the measured."}, "notes": ["BoltzTraP2 interpolated the bands from 266 irreducible k-points. The sums over the Fermi surface are at 300 K, without spin–orbit coupling. The plasma frequency is Drude's, unscreened. All electrons are taken to have one mean free path λ, which isn't calculated. Correlations that make electrons heavier are left out."], "values": {"plasma_frequency_eV": 2.54, "rms_fermi_velocity_1e5_m_per_s": 4.3, "resistivity_times_mean_free_path_1e-16_ohm_m2": 33.7, "lowest_plasma_frequency_eV": 2.53, "highest_plasma_frequency_eV": 2.57, "resistivity_times_mean_free_path_along_best_axis_1e-16_ohm_m2": 32.7, "resistivity_times_mean_free_path_along_worst_axis_1e-16_ohm_m2": 34.3}, "structure": {"cell": {"a": 5.598, "c": 27.554}, "sites": [["Sr", "6c", 0, 0, 0.1213], ["Sr", "6c", 0, 0, 0.3708], ["Au", "3a", 0, 0, 0], ["Bi", "6c", 0, 0, 0.2458]], "relaxed_in": "r²SCAN+rVV10", "starting_structure": "a calculated one from the Alexandria database"}, "ground_state": {"method": "r²SCAN+rVV10", "program": "dft", "energy_above_hull_meV_per_atom": 96, "magnetic_order": "none"}, "notes_on_the_results": {"notes": ["The plasma frequency is 2.53 eV in the ab plane and 2.57 along c, with a root mean square of 2.54. On their own k-mesh, these sums have 0.48 states per eV and atom at the Fermi level.", "The resistivity times λ is 34.3 × 10⁻¹⁶ Ω m² in the ab plane and 32.7 along c, with a harmonic mean of 33.7."]}, "run_times": {"this_property": ["r²SCAN+rVV10 single point with band energies (7 atoms, 196 k-points, bands at 42 k-points): 20 s on 4 vCPUs (Intel Xeon).", "r²SCAN+rVV10 single point with band energies, 4 runs (7 atoms, 196 k-points): from 10 s to 15 s (both of those: bands at 320 k-points) on 16 vCPUs (Intel Xeon), summing to 52 s.", "BoltzTraP2, band interpolation and Boltzmann transport, 3 runs (7 atoms, 3 bands): from 2 s (42 irreducible k-points) to 3 s (266 irreducible k-points) on 4 vCPUs (AMD EPYC), summing to 7 s.", "Together these used 16 vCPU-minutes."]}}